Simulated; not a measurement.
{"formula": "Pa3PuO8", "space_group": "Pm-3m", "property": "relaxed structure and formation energy", "method": {"name": "r²SCAN+U (U = 1 eV on Pu)", "program": "dft", "known_error": "On 18 oxides and halides of Np and Pu in our tests, each left out of the fit of its elements' energies, it missed measured formation enthalpies by 0.04 eV per atom on average, but, partly against estimated enthalpies, it put some halides 0.05 to 0.27 too low. Its competing phases and elements may have used any of our builds. Put on one zero, their energies agreed within 0.13 meV per atom in nine of ten, but about one magnetic run in fifty ended in another state."}, "notes": ["A learned potential took the relaxation's first steps, and DFT finished it. No distortion of lower symmetry was looked for, except any that an order of spins or orbitals brings, so the crystal may be unstable against one.", "The values with spin–orbit coupling rest on a further run, with no atom moved and the spins started along c. All the others leave it out.", "The hull is built from a list of measured and predicted phases of these elements, in the same method. Most of those were relaxed by a learned potential and then loosely by DFT, which in a few left the potential's cell as it was.", "The energies of the metals with a U, and of O₂, F₂ and Cl₂, each have a shift that is fitted to measured formation enthalpies.", "The density takes Pu's mass number as 244.", "The states at the Fermi level are averaged over about 0.1 eV.", "The formation energy is relative to tetragonal Pa, Pu's fitted energy and O₂'s fitted energy.", "Our list of phases has no other structure of this formula, so none was compared.", "Few compounds of Pa have been made, so a missing competing phase is likelier than usual.", "A partly filled 5f shell has several states in r²SCAN, and a calculation can end in one that is up to 0.1 eV per atom above the lowest, with another gap and another ranking of the magnetic orders.", "The moments on protactinium and plutonium are the spins alone, without the orbital moment, which opposes the spin and is usually as large or larger. The real moments on protactinium and plutonium, and their order, may be quite different, or they may vanish. With five 5f electrons plutonium's real moment is about 1 μB at most, and with six it is zero, so a larger spin here doesn't mean a larger real moment.", "Protactinium and plutonium have no stable isotopes, so this crystal is radioactive.", "The formation energy isn't corrected for spin–orbit coupling.", "r²SCAN+U can choose the wrong magnetic order, or give one to a crystal that really has none."], "caution": "Some of these results are doubtful; see the notes after them.", "values": {"formation_energy_eV_per_atom": -3.963, "energy_above_hull_meV_per_atom": 0, "band_gap_eV": 0.0, "states_at_fermi_level_per_eV_per_atom": 0.38, "unenhanced_sommerfeld_coefficient_mJ_per_K2_per_mol_of_atoms": 0.9, "density_g_per_cm3": 10.86, "volume_Å3_per_atom": 13.57, "magnetic_order": "ferromagnetic", "kind_of_order_is_decided_in_this_method": false, "net_moment_μB_per_formula_unit": 7.0, "band_gap_with_spin_orbit_eV": 0.0, "states_at_fermi_level_with_spin_orbit_per_eV_per_atom": 0.59, "dimensions_of_bonding": 3, "is_polar": false, "nearest_neighbours_Å": {"Pa–O": 2.35, "Pu–O": 2.42}, "neighbours": {"Pa": "8 O at 2.35 Å [PaO₈ cube]", "Pu": "8 O at 2.42 Å [PuO₈ cube]", "O": "3 Pa at 2.35 Å and 1 Pu at 2.42 Å"}, "shortest_distances_of_other_pairs_Å": {"Pa–Pa": 3.86, "Pa–Pu": 3.86}, "lowest_mixture_of_other_formulas": [{"formula": "PaO2", "space_group": "Fm-3m", "share_of_atoms": 0.5, "formation_energy_eV_per_atom": -3.932, "structure_is_from": "the Materials Project"}, {"formula": "PaPuO4", "space_group": "P4/mmm", "share_of_atoms": 0.5, "formation_energy_eV_per_atom": -3.952, "structure_is_from": "the Materials Project"}], "energy_above_that_mixture_meV_per_atom": -21}, "structure": {"cell": {"a": 5.461}, "sites": [["Pa", "3c", 0, 0.5, 0.5], ["Pu", "1a", 0, 0, 0], ["O", "8g", 0.256, 0.256, 0.256]], "relaxed_in": "r²SCAN+U (U = 1 eV on Pu)", "before_relaxation": {"source": "a calculated one from the Alexandria database", "space_group": "Pm-3m", "cell": {"a": 5.462}, "sites": [["Pa", "3c", 0, 0.5, 0.5], ["Pu", "1a", 0, 0, 0], ["O", "8g", 0.2558, 0.2558, 0.2558]]}}, "notes_on_the_results": {"notes": ["Through its 8 O, Pa shares edges with 8 Pa and 4 Pu. Through its 8 O, Pu shares edges with 12 Pa.", "The relaxed crystal is itself among the listed phases, one from Alexandria.", "The magnetic order is undecided, since the lowest states are too close to rank with confidence.", "An order of the f orbitals shifts atoms by up to 0.02 Å, which is averaged out in the structure that is given. Before that averaging, Pu has 8 O (2 at 2.40 and 6 at 2.43 Å).", "Occupations of the f shells' natural orbitals, out of 1 for each spin, with U = 1 eV on Pu: Pu, majority 0.99 × 2, 0.98, 0.96, 0.95, 0.12, 0.09 and minority 0.07, 0.03, 0.02 × 5. These 5f orbitals are found without spin–orbit coupling, which would mix them, so the real states are combinations of them.", "The electrons with a U may settle in several states, and this is the lowest that a search found in this cell. The orbitals with a U have less symmetry than the starting structure, and the atoms were free to follow.", "r²SCAN puts the filled 5f levels of protactinium too high and the empty ones too low, which can close a gap, and then makes its magnetic order unreliable. Such salts are usually insulators, so the real crystal may well have a gap.", "Spin–orbit coupling's change in the states at the Fermi level is so large that it may come from a sharp peak in the density of states, and is then unreliable."]}, "run_times": {"relaxation_and_ground_state": ["The learned potential PET-OMat, first guess at the structure, which DFT may not use (12 atoms): 8 s on 4 vCPUs (Intel Xeon).", "r²SCAN+U single point, 11 runs (12 atoms, spin-polarised): from 28 s to 3.9 min (both of those: 54 k-points) on 4 vCPUs (Intel Xeon), summing to 17 min.", "r²SCAN+U single point, 9 runs (spin-polarised): from 30 s (24 atoms, 54 k-points, light settings) to 8.3 min (24 atoms, 320 k-points) on 16 vCPUs, summing to 27 min.", "r²SCAN+U single point (48 atoms, 160 k-points, spin-polarised): 81 min on 32 vCPUs (Intel Xeon).", "r²SCAN+U search for the lowest filling of the orbitals, 3 runs (12 atoms, spin-polarised, light settings): from 44 s (16 k-points) to 3.5 min (3×3×3 k-mesh) on 4 vCPUs (Intel Xeon), summing to 7.5 min.", "r²SCAN+U relaxation, 8 runs (spin-polarised): from 95 s (12 atoms, 600 k-points, 2 steps) to 7.2 min (24 atoms, 5×5×5 k-mesh, 9 steps) on 16 vCPUs, summing to 34 min.", "r²SCAN+U relaxation, with its SCF unconverged (48 atoms, 64 k-points, spin-polarised, 2 steps): 1.9 h on 16 vCPUs (Intel Xeon).", "r²SCAN+U relaxation, out of memory (48 atoms, 64 k-points, spin-polarised): 6 s on 32 vCPUs (Intel Xeon).", "r²SCAN+U relaxation, unfinished (48 atoms, 64 k-points, spin-polarised): 5.0 h on 16 vCPUs (Intel Xeon).", "r²SCAN+U single point with band energies, 3 runs (12 atoms, 640 k-points, spin-polarised): from 2.1 min (bands at 45 k-points) to 3.2 min (bands at 64 k-points) on 16 vCPUs (Intel Xeon), summing to 8.5 min.", "r²SCAN+U single point with density of states (12 atoms, 108 k-points, 864-point k-mesh for the density of states, spin-polarised): 69 s on 16 vCPUs (Intel Xeon).", "r²SCAN+U+SOC single point with density of states (12 atoms, 108 k-points, 864-point k-mesh for the density of states): 12 min on 16 vCPUs (Intel Xeon).", "Together these used 176 vCPU-hours."]}}